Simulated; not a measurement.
{"material": "Zr(0001) on YF₃(111) (β-YF₃ structure)", "family": "metal films on oxides and halides", "design": {"metal": "Zr(0001)", "substrate": "YF3(111)"}, "interface": "Zr(0001) on YF₃(111) (β-YF₃ structure)", "metal_structure": "hcp", "model": "A clean film on a clean face, at 0 K. It is strained to a common cell with at least six of its atoms to a layer, and never to a smaller one or a multiple of that, even where the two lattices match, so it usually meets the face at many different sites. The work of adhesion is the work to part them, or twice the metal's surface energy if that is less. The contact angle follows from it by the Young–Dupré equation.", "method": "r²SCAN+rVV10 with PAW at 450 eV, in the DFT code. The learned potential PET-MAD searched for the face's reconstruction and the film's placing, and DFT relaxed the lowest that it found, with the ceramic's lower half held and the film's outer layers rigid. There is no dipole correction. Each material's crystal and surface energy, and an insulator's band edges, were calculated once beforehand, and aren't among this design's timed runs.", "check_against_measurements": {"summary": "The work of adhesion was compared with published wetting, mostly read at second hand (Harding 1970, Ogino 1973, Li 1992, Gladkikh 2015, and others). Nearly all is of liquid drops, whose works were divided by 0.78, the median ratio of the liquids' measured tensions to the calculated surface energies. On 46 pairs, changes were 0.73 J/m² off, against 0.84 for predicting none, but changes of substrate alone were no better than predicting none, and Fe, Co and Ni on silica came out about 1 J/m² too low. So the least change is supported only for a change of metal. A single contact angle, fitted to all pairs, does better, at 0.60. Pairs that reacted in the laboratory were left out, though some are allowed here, such as Ti on MgO. The angle was not scored, and the height and the barrier are unchecked. Three pairs that were found later, on Y₂O₃ and BaTiO₃, were missed by 0.4 to 0.6 J/m², and leave those figures nearly as they are. Only 16 of the listed crystals were compared, so the rest are unchecked, as are films of Sb, Bi and compounds.", "properties": {"work of adhesion": {"bar": "missed, with an error in a change of 0.73 J/m² where at most 0.45 was allowed, and 73% of signs right where 80% were needed", "least_change_taken_as_resolved": "0.8 J/m²"}}, "failed": {"a work of adhesion's change between two substrates": "an error in a change of 0.68 J/m², against a bar of 0.45 and 0.60 for predicting no change"}}, "warnings": ["To fit the cell, the film is strained by over 7% in one direction, far more than a thick film would hold. The work to part is that strained film's, while the metal's surface energy, which sets the contact angle and caps the work of adhesion, is the unstrained one."], "work_of_adhesion_J_per_m2": 1.27, "work_to_part_J_per_m2": 1.27, "work_to_part_before_sides_relax_J_per_m2": 1.85, "work_to_part_by_PET_MAD_J_per_m2": 1.14, "given_back_as_sides_relax_J_per_m2": {"film": 0.12, "ceramic": 0.46}, "contact_angle_degrees": 111, "metal_surface_energy_J_per_m2": 1.95, "ceramic_surface_energy_mean_of_both_faces_J_per_m2": 0.97, "first_layer_above_highest_ceramic_atom_angstrom": 1.44, "first_layer_to_nearest_ceramic_atom": {"Zr–F": {"least_angstrom": 2.18, "mean_angstrom": 2.48, "film_atoms": 13, "film_atoms_near_the_least": 11, "near_means_within_angstrom": 0.35}, "Zr–Y": {"least_angstrom": 3.21, "mean_angstrom": 3.54, "film_atoms": 13, "film_atoms_near_the_least": 8, "near_means_within_angstrom": 0.35}}, "in_the_top_angstrom_of_a_cell_of_the_bare_face": "4 F", "area_angstrom2": 119.0, "film_principal_strains": [0.0711, -0.0558], "angle_as_laid_between_film_shortest_in_plane_bond_and_face_shortest_repeat_degrees": 10.0, "k_mesh": [3, 2, 1], "electron_barrier_with_HSE06_edges_eV": 2.92, "ceramic_HSE06_gap_on_its_mesh_eV": 10.32, "barrier_range_over_the_middle_atoms_eV": 0.69, "barrier_definition": "The bulk's HSE06 conduction edge, lined up on the electrostatic potential at the slab's middle atoms, less the slab's r²SCAN+rVV10 Fermi level. The range is the span of those atoms' line-ups. That span is between single sites of a thin, relaxed slab, and isn't the mean's error. In 173 test designs the innermost atoms alone moved the mean by at most about 0.25 eV.", "bulk_HSE06_and_r2SCAN_edges_seconds_on_16_CPUs": 31, "crystals": ["YF₃ is indexed in Pnma, with a = 6.364 Å, b = 6.838 Å, c = 4.347 Å, as DFT relaxed it. It started from the Crystallography Open Database's entry 4124705, which PET-MAD relaxed first."], "structure_relaxed_by_PET_MAD": {"cell_angstrom": [[2.452, 7.723, 0.0], [-12.963, 7.723, 0.0], [0.0, 0.0, 29.855]], "elements": ["F", "F", "F", "F", "F", "F", "F", "F", "Y", "Y", "F", "F", "F", "F", "Y", "Y", "Y", "Y", "F", "F", "F", "F", "Y", "Y", "F", "F", "F", "F", "F", "F", "F", "F", "F", "F", "F", "F", "F", "F", "F", "F", "Y", "Y", "F", "F", "F", "F", "Y", "Y", "Y", "Y", "F", "F", "F", "F", "Y", "Y", "F", "F", "F", "F", "F", "F", "F", "F", "F", "F", "F", "F", "F", "F", "F", "F", "Y", "Y", "F", "F", "F", "F", "Y", "Y", "Y", "Y", "F", "F", "F", "F", "Y", "Y", "F", "F", "F", "F", "F", "F", "F", "F", "Zr", "Zr", "Zr", "Zr", "Zr", "Zr", "Zr", "Zr", "Zr", "Zr", "Zr", "Zr", "Zr", "Zr", "Zr", "Zr", "Zr", "Zr", "Zr", "Zr", "Zr", "Zr", "Zr", "Zr", "Zr", "Zr", "Zr", "Zr", "Zr", "Zr", "Zr", "Zr", "Zr", "Zr", "Zr", "Zr", "Zr", "Zr", "Zr", "Zr", "Zr", "Zr", "Zr", "Zr", "Zr", "Zr", "Zr", "Zr", "Zr", "Zr", "Zr", "Zr"], "positions_angstrom": [[-0.987, 6.795, 5.5], [-8.694, 6.795, 5.5], [-4.202, 9.052, 5.818], [-11.909, 9.052, 5.818], [-0.97, 3.662, 6.091], [-6.226, 11.386, 6.091], [-3.184, 5.338, 6.112], [-8.44, 13.062, 6.112], [-2.946, 7.451, 6.529], [-10.653, 7.451, 6.529], [-5.092, 3.462, 6.693], [-10.348, 11.185, 6.693], [-1.115, 8.984, 6.56], [-8.822, 8.984, 6.56], [0.453, 7.324, 7.004], [-7.254, 7.324, 7.004], [-2.931, 3.373, 7.166], [-8.186, 11.096, 7.166], [-1.232, 1.601, 7.388], [-6.487, 9.324, 7.388], [-5.026, 6.955, 7.369], [-10.282, 14.678, 7.369], [0.62, 2.959, 7.475], [-4.636, 10.682, 7.475], [0.86, 5.274, 7.773], [-6.847, 5.274, 7.773], [-1.487, 6.739, 8.098], [-9.194, 6.739, 8.098], [-3.244, 8.944, 8.188], [-10.951, 8.944, 8.188], [-1.248, 3.982, 8.595], [-6.503, 11.705, 8.595], [-3.598, 4.926, 8.676], [-8.853, 12.649, 8.676], [0.817, 7.484, 9.17], [-6.89, 7.484, 9.17], [-3.288, 2.166, 9.217], [-8.543, 9.89, 9.217], [-5.745, 3.548, 9.325], [-11.0, 11.272, 9.325], [-5.464, 5.787, 9.659], [-10.72, 13.51, 9.659], [0.08, 1.859, 9.786], [-5.176, 9.582, 9.786], [-3.614, 7.111, 9.885], [-11.321, 7.111, 9.885], [-1.919, 5.578, 10.058], [-7.174, 13.301, 10.058], [-2.986, 9.29, 10.366], [-10.689, 9.301, 10.364], [-1.298, 7.734, 10.674], [-9.008, 7.751, 10.633], [0.287, 5.257, 10.767], [-7.409, 5.256, 10.724], [-1.867, 1.363, 10.776], [-7.134, 9.108, 10.755], [-1.625, 3.57, 11.185], [-6.874, 11.315, 11.197], [-3.996, 4.956, 11.28], [-9.248, 12.694, 11.273], [1.979, 7.341, 11.369], [-5.689, 7.398, 11.32], [-1.283, 9.922, 11.901], [-8.977, 9.995, 11.834], [-3.596, 10.891, 11.921], [-11.283, 10.939, 11.968], [-1.69, 5.806, 12.334], [-9.305, 5.847, 12.302], [-3.429, 8.237, 12.526], [-11.109, 8.273, 12.397], [-0.486, 1.903, 12.717], [-5.776, 9.675, 12.768], [-0.179, 4.13, 12.85], [-5.409, 11.905, 12.828], [0.161, 7.901, 13.019], [-7.571, 7.944, 12.872], [1.691, 5.471, 13.217], [-5.988, 5.487, 13.029], [-4.342, 3.898, 13.303], [-9.528, 11.668, 13.292], [2.343, 7.59, 13.601], [-5.443, 7.594, 13.531], [-3.727, 6.091, 13.991], [-8.914, 13.837, 13.751], [-2.225, 3.569, 14.01], [-7.35, 11.629, 14.09], [-1.786, 7.458, 13.862], [-9.514, 7.493, 13.807], [-1.783, 9.623, 14.534], [-9.251, 9.676, 14.35], [-3.959, 11.168, 14.472], [-11.698, 11.143, 14.58], [-0.607, 5.594, 14.529], [-8.083, 5.807, 14.527], [-4.032, 8.304, 15.224], [-11.404, 8.465, 14.914], [-16.517, 19.286, 16.628], [-18.131, 22.157, 16.623], [-12.007, 15.662, 16.976], [-13.162, 18.591, 16.324], [-14.577, 21.49, 16.535], [-18.642, 16.782, 16.79], [-7.331, 12.107, 16.439], [-8.472, 15.004, 16.924], [-9.902, 17.837, 16.497], [-13.929, 13.414, 16.686], [-15.22, 16.332, 16.879], [-8.826, 9.597, 16.544], [-10.49, 12.692, 16.776], [-16.79, 17.263, 19.207], [-18.219, 20.154, 19.065], [-11.89, 13.545, 19.226], [-13.36, 16.609, 19.295], [-14.586, 19.467, 18.98], [-16.107, 22.388, 19.077], [-7.118, 10.068, 19.19], [-8.513, 12.942, 19.194], [-9.988, 16.001, 19.217], [-11.348, 18.864, 19.034], [-15.294, 14.226, 19.234], [-6.475, 15.416, 19.222], [-10.489, 10.548, 18.991], [-16.681, 19.142, 21.786], [-18.109, 22.112, 21.786], [-11.884, 15.577, 21.786], [-13.312, 18.548, 21.786], [-14.741, 21.518, 21.786], [-18.621, 16.766, 21.786], [-7.087, 12.013, 21.786], [-8.515, 14.983, 21.786], [-9.944, 17.954, 21.786], [-13.824, 13.201, 21.786], [-15.252, 16.172, 21.786], [-9.027, 9.636, 21.786], [-10.455, 12.607, 21.786], [-16.851, 17.36, 24.355], [-18.28, 20.33, 24.355], [-12.054, 13.795, 24.355], [-13.483, 16.766, 24.355], [-14.911, 19.736, 24.355], [-16.34, 22.706, 24.355], [-7.257, 10.23, 24.355], [-8.686, 13.201, 24.355], [-10.114, 16.171, 24.355], [-11.542, 19.142, 24.355], [-15.423, 14.389, 24.355], [-6.746, 15.577, 24.355], [-10.626, 10.825, 24.355]]}, "structure_relaxed_by_DFT": {"cell_angstrom": [[2.452, 7.723, 0.0], [-12.963, 7.723, 0.0], [0.0, 0.0, 29.855]], "elements": ["F", "F", "F", "F", "F", "F", "F", "F", "Y", "Y", "F", "F", "F", "F", "Y", "Y", "Y", "Y", "F", "F", "F", "F", "Y", "Y", "F", "F", "F", "F", "F", "F", "F", "F", "F", "F", "F", "F", "F", "F", "F", "F", "Y", "Y", "F", "F", "F", "F", "Y", "Y", "Y", "Y", "F", "F", "F", "F", "Y", "Y", "F", "F", "F", "F", "F", "F", "F", "F", "F", "F", "F", "F", "F", "F", "F", "F", "Y", "Y", "F", "F", "F", "F", "Y", "Y", "Y", "Y", "F", "F", "F", "F", "Y", "Y", "F", "F", "F", "F", "F", "F", "F", "F", "Zr", "Zr", "Zr", "Zr", "Zr", "Zr", "Zr", "Zr", "Zr", "Zr", "Zr", "Zr", "Zr", "Zr", "Zr", "Zr", "Zr", "Zr", "Zr", "Zr", "Zr", "Zr", "Zr", "Zr", "Zr", "Zr", "Zr", "Zr", "Zr", "Zr", "Zr", "Zr", "Zr", "Zr", "Zr", "Zr", "Zr", "Zr", "Zr", "Zr", "Zr", "Zr", "Zr", "Zr", "Zr", "Zr", "Zr", "Zr", "Zr", "Zr", "Zr", "Zr"], "positions_angstrom": [[-0.987, 6.795, 5.5], [-8.694, 6.795, 5.5], [-4.202, 9.052, 5.818], [-11.909, 9.052, 5.818], [-0.97, 3.662, 6.091], [-6.226, 11.386, 6.091], [-3.184, 5.338, 6.112], [-8.44, 13.062, 6.112], [-2.946, 7.451, 6.529], [-10.653, 7.451, 6.529], [-5.092, 3.462, 6.693], [-10.348, 11.185, 6.693], [-1.115, 8.984, 6.56], [-8.822, 8.984, 6.56], [0.453, 7.324, 7.004], [-7.254, 7.324, 7.004], [-2.931, 3.373, 7.166], [-8.186, 11.096, 7.166], [-1.232, 1.601, 7.388], [-6.487, 9.324, 7.388], [-5.026, 6.955, 7.369], [-10.282, 14.678, 7.369], [0.62, 2.959, 7.475], [-4.636, 10.682, 7.475], [0.86, 5.274, 7.773], [-6.847, 5.274, 7.773], [-1.487, 6.739, 8.098], [-9.194, 6.739, 8.098], [-3.244, 8.944, 8.188], [-10.951, 8.944, 8.188], [-1.248, 3.982, 8.595], [-6.503, 11.705, 8.595], [-3.598, 4.926, 8.676], [-8.853, 12.649, 8.676], [0.817, 7.484, 9.17], [-6.89, 7.484, 9.17], [-3.288, 2.166, 9.217], [-8.543, 9.89, 9.217], [-5.745, 3.548, 9.325], [-11.0, 11.272, 9.325], [-5.464, 5.787, 9.659], [-10.72, 13.51, 9.659], [0.08, 1.859, 9.786], [-5.176, 9.582, 9.786], [-3.614, 7.111, 9.885], [-11.321, 7.111, 9.885], [-1.919, 5.578, 10.058], [-7.174, 13.301, 10.058], [-2.991, 9.292, 10.396], [-10.69, 9.303, 10.399], [-1.307, 7.738, 10.622], [-9.018, 7.751, 10.573], [0.276, 5.259, 10.683], [-7.416, 5.257, 10.65], [-1.868, 1.346, 10.82], [-7.146, 9.084, 10.793], [-1.627, 3.563, 11.139], [-6.863, 11.306, 11.136], [-4.025, 4.953, 11.25], [-9.257, 12.666, 11.216], [1.999, 7.344, 11.322], [-5.69, 7.372, 11.29], [-1.309, 9.909, 11.899], [-8.979, 10.006, 11.797], [-3.632, 10.889, 11.894], [-11.313, 10.926, 11.947], [-1.68, 5.792, 12.262], [-9.287, 5.833, 12.25], [-3.45, 8.269, 12.454], [-11.092, 8.308, 12.378], [-0.49, 1.892, 12.653], [-5.812, 9.642, 12.701], [-0.2, 4.11, 12.863], [-5.449, 11.874, 12.83], [0.15, 7.897, 12.9], [-7.61, 7.883, 12.776], [1.642, 5.478, 13.088], [-6.061, 5.479, 13.002], [-4.409, 3.913, 13.327], [-9.579, 11.672, 13.315], [2.312, 7.588, 13.616], [-5.494, 7.583, 13.543], [-3.735, 6.116, 13.914], [-8.937, 13.856, 13.621], [-2.26, 3.599, 13.876], [-7.398, 11.552, 13.97], [-1.797, 7.466, 13.762], [-9.525, 7.461, 13.795], [-1.743, 9.624, 14.584], [-9.314, 9.649, 14.288], [-4.018, 11.131, 14.448], [-11.647, 11.222, 14.6], [-0.61, 5.617, 14.44], [-8.208, 5.667, 14.55], [-4.054, 8.363, 15.137], [-11.439, 8.471, 14.933], [-16.521, 19.386, 16.613], [-18.054, 22.179, 16.591], [-12.003, 15.541, 16.846], [-13.156, 18.507, 16.176], [-14.506, 21.433, 16.423], [-18.598, 16.77, 16.676], [-7.297, 12.14, 16.341], [-8.552, 14.986, 16.846], [-9.981, 17.788, 16.494], [-13.959, 13.424, 16.587], [-15.261, 16.33, 16.723], [-8.766, 9.596, 16.425], [-10.493, 12.63, 16.703], [-16.804, 17.28, 19.067], [-18.285, 20.166, 18.941], [-11.938, 13.497, 19.123], [-13.347, 16.608, 19.138], [-14.535, 19.458, 18.92], [-16.051, 22.348, 18.959], [-7.129, 10.055, 19.076], [-8.499, 12.86, 19.086], [-10.074, 15.968, 19.122], [-11.416, 18.893, 18.966], [-15.279, 14.232, 19.134], [-6.527, 15.415, 19.095], [-10.514, 10.475, 18.877], [-16.672, 19.189, 21.648], [-18.1, 22.16, 21.648], [-11.874, 15.624, 21.648], [-13.303, 18.595, 21.648], [-14.731, 21.565, 21.648], [-18.612, 16.813, 21.648], [-7.077, 12.06, 21.648], [-8.506, 15.03, 21.648], [-9.934, 18.001, 21.648], [-13.814, 13.248, 21.648], [-15.243, 16.219, 21.648], [-9.017, 9.684, 21.648], [-10.446, 12.654, 21.648], [-16.842, 17.407, 24.217], [-18.27, 20.377, 24.217], [-12.045, 13.842, 24.217], [-13.473, 16.813, 24.217], [-14.902, 19.783, 24.217], [-16.33, 22.754, 24.217], [-7.248, 10.278, 24.217], [-8.676, 13.248, 24.217], [-10.105, 16.218, 24.217], [-11.533, 19.189, 24.217], [-15.413, 14.436, 24.217], [-6.736, 15.624, 24.217], [-10.616, 10.872, 24.217]]}, "run_times": ["search of a film's placings with PET-MAD (148 atoms): 139 s on 16 vCPUs (AMD EPYC).", "r²SCAN+rVV10 relaxation of a slab, 5 runs (52 to 148 atoms): 70 to 1,871 s each on 16 vCPUs (AMD EPYC, Intel Xeon).", "r²SCAN+rVV10 levels of a slab (148 atoms): 159 s on 16 vCPUs (Intel Xeon)."]}